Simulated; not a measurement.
{"formula": "Sc3PtCu2In3", "space_group": "P-62m", "property": "orbital make-up of the electronic states", "method": {"name": "r²SCAN, with Löwdin's projections of the states", "program": "our DFT code", "known_error": "In our tests on 61 crystals, our DFT code and VASP agreed within 0.05 eV on a centre and 1 point on a share nine times in ten, but another choice of orbitals often changes a share by 10 to 60% of itself, and typically moves a centre by 0.1 eV, or by 0.3 for an early metal's d and 0.7 for a metal's p."}, "notes": ["Our DFT code projects the states on free atoms' orbitals, made orthogonal by Löwdin's method, and our own script averages over energy, so counts and shares are approximate.", "A shell's centre is the mean energy of the middle 80% of its filled states, over all its element's atoms, and its marks are the means around their 10% and 90% points. Its count includes its share of the bonds, so a formally empty shell has one too.", "Energies are from the Fermi level, and states are counted down to −12 eV, or −17 for Sc 3d, In 5s and In 5p. A shell may have gaps between its marks, so its centre is a mean and needn't be a level. Weight in a distant band can pull a mark far out, and the centre too.", "Densities of states are of both spins, and are converged to about 5%, except beside narrow peaks and in dips. Those at the Fermi level are averaged over about 0.1 eV, so beside a steep edge they take in its tail.", "The rest of the states lies in shells that aren't named, such as most elements' outer s, or in no orbital, as between the atoms. Most metals' empty p shells aren't projected on, so their neighbours' counts and shares take in part of that weight.", "The d shell of Sc is wide enough to take in part of the neighbours' states, so its weight in the filled states and at the Fermi level can be too high.", "These states are calculated without spin–orbit coupling, which would split In 5p and Pt 5d."], "structure": {"cell": {"a": 7.349, "c": 3.659}, "sites": [["Sc", "3f", 0.3951, 0, 0], ["Pt", "1a", 0, 0, 0], ["Cu", "2d", "1/3", "2/3", 0.5], ["In", "3g", 0.7225, 0, 0.5]], "relaxed_in": "r²SCAN", "starting_structure": "a calculated one from the Open Quantum Materials Database"}, "values": {"filled_shells": {"Sc 3d": {"electrons_per_atom": 1.8, "centre_eV": -1.76, "lower_mark_eV": -5.0, "upper_mark_eV": -0.2}, "Pt 5d": {"electrons_per_atom": 9.0, "centre_eV": -3.6, "lower_mark_eV": -5.0, "upper_mark_eV": -2.1}, "Cu 3d": {"electrons_per_atom": 9.7, "centre_eV": -3.25, "lower_mark_eV": -3.7, "upper_mark_eV": -2.8}, "In 5s": {"electrons_per_atom": 1.2, "centre_eV": -6.04, "lower_mark_eV": -8.2, "upper_mark_eV": -2.0}, "In 5p": {"electrons_per_atom": 2.6, "centre_eV": -2.69, "lower_mark_eV": -6.0, "upper_mark_eV": -0.4}}, "states_at_the_fermi_level_per_eV_per_atom": 0.51, "mean_states_per_eV_per_atom_in_ranges_from_the_fermi_level": {"−1.5 to 0 eV": 0.57, "−0.3 to 0 eV": 0.56, "0 to 0.3 eV": 0.47, "0 to 1.5 eV": 0.68}, "shares_at_the_fermi_level_percent": {"Sc 3d": 54, "In 5p": 24, "Cu 3d": 4, "Pt 5d": 3, "In 5s": 1, "the rest": 14}, "states_at_the_fermi_level_per_eV_per_atom_of_its_element": {"Sc 3d": 0.82, "Pt 5d": 0.15, "Cu 3d": 0.082, "In 5s": 0.019, "In 5p": 0.37}}, "ground_state": {"method": "r²SCAN", "program": "our DFT code", "energy_above_hull_meV_per_atom": 60, "magnetic_order": "none"}, "notes_on_the_results": {"notes": ["Within 1.5 eV of the Fermi level the density of states, per eV and atom and averaged over about 0.1 eV, is highest (1.59) at +1.35 eV. Within 1.5 eV of the Fermi level it is lowest (0.30) at +0.80 eV."]}, "run_times": {"this_property": ["Our DFT code, r²SCAN single point with density of states (9 atoms, 360 k-points, 2,178-point k-mesh for the density of states): 28 s on 16 vCPUs (AMD EPYC)."]}}